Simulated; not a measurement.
{"formula": "Ti6Al2C", "space_group": "Fm-3m", "property": "electron–phonon coupling and superconductivity", "method": {"name": "An attempt at harmonic phonons and their coupling to the electrons by linear response in r²SCAN, without spin–orbit coupling, and then at the isotropic Eliashberg equations, with an assumed μ* of 0.13, the conventional value (arXiv:cond-mat/9604124), which we take at the phonons' root mean square energy", "program": "dft", "known_error": "In our tests, several metals that have been made had an imaginary phonon in PBEsol, and of the 48 that didn't, three had one in r²SCAN."}, "notes": ["The DFT code relaxed the crystal again in r²SCAN, where its volume is the same. Linear response gave its harmonic phonons and their coupling to the electrons, on a mesh that stands for a supercell 12 Å wide. The electrons' smearing of 0.4 eV, with which the phonons were calculated, can hide a weak charge-density wave. For the sums over the Fermi surface, the phonons and their coupling were interpolated onto a much denser mesh."], "caution": "Some of these results are doubtful; see the notes after them.", "structure": {"cell": {"a": 8.228}, "sites": [["Ti", "24e", 0.2549, 0, 0], ["Al", "8c", 0.25, 0.25, 0.25], ["C", "4a", 0, 0, 0]], "relaxed_in": "r²SCAN", "starting_structure": "a calculated one from the Alexandria database"}, "values": {"electron_phonon_coupling_lambda": null, "superconducting_temperature_K": null}, "ground_state": {"method": "r²SCAN", "program": "dft", "energy_above_hull_meV_per_atom": 48, "magnetic_order": "ferromagnetic"}, "notes_on_the_results": {"notes": ["No value is given. The ground state has moments, which a run in PBEsol didn't keep, and this calculation is of the crystal without them.", "Its phonons are real at the calculated wavevectors but come out imaginary between them, as they do in a crystal that is nearly unstable, or on a mesh that is too coarse. One such is 0.8i meV, which may be a real instability or the interpolation's fault. There were 3 runs, in which the phonons' mesh, the k-points and the Fermi surface's mesh stood for supercells of the following widths. At 12, 35 and 105 Å, some phonons came out imaginary between the calculated wavevectors, and λ was 3.46. At 14, 43 and 114 Å, some phonons came out imaginary between the calculated wavevectors. At 17, 35 and 116 Å, the same happened. No larger mesh was tried, by our limits on a calculation's memory and time. The last run that gave numbers is the one at 12, 35 and 105 Å. The run's numbers follow all the same. They may be far off.", "Coupling: λ = 3.46, with 2.70 states per eV per atom at r²SCAN's Fermi level. The density of states is averaged over much less than 0.1 eV, and a mean over that range differs from it. The phonons that couple have a logarithmic mean of 16.9 meV and a root mean square of 21.6 meV, so λ⟨ω²⟩ = 1614 meV². That product goes inversely as the mass of the atoms that move, so it weighs light atoms most, and compares the strength of scattering only between crystals of like masses. The highest phonon is 75.2 meV.", "Phonons under 14.8 meV give half of λ. By wavevector, the 47% of the zone that couples most strongly gives half. The three lowest of the 27 branches give 41%. By the atoms that move, Ti gives 2.97, Al gives 0.37 and C gives 0.12.", "Transition: the isotropic Eliashberg equations give 48.3 K with an assumed repulsion of μ* = 0.13 at the phonons' root mean square energy, 52.3 K with 0.10 and 44.5 K with 0.16. McMillan's formula gives 35.6 K, and Allen and Dynes's 49.2 K.", "The anisotropic equations, which let the gap vary over the Fermi surface as it can in a clean crystal, and follow the density of states away from the Fermi level, give 46.9 K. At a quarter of that temperature, the middle 90% of the states at the Fermi level have gaps of 11.74 to 12.85 meV, a spread of 9% of their mean.", "The coupling makes the electrons 1 + λ = 4.46 times as heavy, and with that their heat capacity over the temperature is γ = 255.23 mJ/(mol K²) per formula unit. The bands alone give a plasma energy of E = 2.2 eV and a Fermi speed of v = 0.10 × 10⁶ m/s, in the mean over directions. Without defects, the London penetration depth is then ħc√(1 + λ)/E = 190 nm. Mitrović's fit gives a superconducting gap of Δ = 11.3 meV for the isotropic transition, and so a coherence length of ħv/(πΔ(1 + λ)) = 0.427 nm.", "With an eighth of the points on the mesh for the Fermi surface, λ comes out 2% higher, and the transition 0.6 K higher. The full mesh's density of states is within 3% of the converged one. These numbers are from the run at 12, 35 and 105 Å. The usual correction of the interpolated phonons, from a finer mesh of k-points, couldn't be had, so they are interpolated plainly, which can put λ a fifth or more off.", "Its λ is over 1.3, and one so large is often overstated. In our test, three compounds with one got about two to four times the λ that measurements give. The Fermi level lies on a narrow peak, where the density of states is 107% above its mean over about 0.2 eV either way. The smeared phonons don't feel that peak, and scattering would wash it out, so λ may be too high. Spin fluctuations are left out, and if they are strong here they would lower the transition, or remove it.", "The remaining notes are on the crystal's structure and ground state.", "DFT often gives a metal weak moments that the real one lacks, so this one's may not be real."]}, "run_times": {"this_property": ["r²SCAN single point, 2 runs (9 atoms): 7 s (4×4×4 k-mesh) and 8 s (9×9×9 k-mesh) on 4 vCPUs (Intel Xeon).", "r²SCAN relaxation (9 atoms, 7×7×7 k-mesh, 4 steps): 9 s on 4 vCPUs (Intel Xeon).", "r²SCAN DFPT electron–phonon coupling with its ground state, Boltzmann resistivity and Eliashberg equations (9 atoms, 6×6×6 k-mesh, 2×2×2 q-mesh, 18×18×18 fine k- and q-mesh): 18 min on 16 vCPUs (Intel Xeon).", "r²SCAN DFPT electron–phonon coupling with its ground state, Boltzmann resistivity and Eliashberg equations, completed despite an imaginary phonon, 2 runs (9 atoms): 6.1 min (6×6×6 k-mesh, 3×3×3 q-mesh, 20×20×20 fine k- and q-mesh) and 18 min (432 k-points, 16-point q-mesh, 8,192-point fine k- and q-mesh) on 60 vCPUs (Intel Xeon).", "Together these used 29 vCPU-hours."]}}